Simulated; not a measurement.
{"formula": "CsNaHgF6", "space_group": "P312", "property": "band gap", "method": {"name": "HSE06, without phonons or spin–orbit coupling, but for the values that name the coupling", "program": "dft", "known_error": "We have no test on such magnets, and in our tests on 44 magnetic insulators of 3d metals HSE06 missed the measured gap by 0.7 eV on average."}, "notes": ["Whether the gap is direct is judged in the zone of the magnetic cell, which is twice as large as the crystal's primitive cell and folds its bands.", "That is with the moments along c, and is only an estimate, since a magnet's band edges may be other states in the two methods.", "The remaining notes are on the crystal's structure and ground state.", "r²SCAN can choose the wrong magnetic order, or give one to a crystal that really has none."], "caution": "The crystal's structure or ground state is in some doubt; see the notes after the results.", "structure": {"cell": {"a": 5.86, "c": 6.39}, "sites": [["Cs", "1a", 0, 0, 0], ["Na", "1d", "1/3", "2/3", 0.5], ["Hg", "1f", "2/3", "1/3", 0.5], ["F", "6l", 0.3864, 0.0285, 0.6832]], "relaxed_in": "r²SCAN", "starting_structure": "a calculated one from the Alexandria database"}, "values": {"band_gap_eV": 2.6, "gap_type": "direct", "least_direct_gap_eV": 2.6, "band_gap_with_spin_orbit_eV": 2.54, "sizes_of_the_largest_moments_within_atomic_spheres_μB": {"Hg": 0.6, "F": 0.24}}, "ground_state": {"method": "r²SCAN", "program": "dft", "energy_above_hull_meV_per_atom": 24, "band_gap_eV": 1.27, "band_gap_with_spin_orbit_eV": 1.21, "magnetic_order": "antiferromagnetic", "kind_of_order_is_decided_in_this_method": false}, "notes_on_the_results": {"notes": ["The gap with spin–orbit coupling is HSE06's, less the 0.06 eV that the coupling takes from the gap in r²SCAN on this structure.", "The remaining notes are on the crystal's structure and ground state.", "The magnetic order is undecided, since the lowest states are too close to rank with confidence.", "The gap depends on the order: in r²SCAN and on the same k-points, another state, with a net moment of 2.0 μB per formula unit, has a gap that is 0.08 eV narrower."]}, "run_times": {"this_property": ["HSE06 single point with band energies (18 atoms, 32 k-points, bands at 3 k-points, spin-polarised): 1.8 min on 16 vCPUs (Intel Xeon)."]}}